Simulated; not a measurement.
{"formula": "CuZn(OH)3Cl", "space_group": "P2_1/m", "property": "lattice thermal conductivity", "of": {"temperature_K": 600}, "method": {"name": "the phonons' Boltzmann equation with three-phonon, four-phonon and isotope scattering but none by spins, and wave-like tunnelling between branches, on forces from r²SCAN+rVV10", "program": "The DFT code, phono3py 4.13 and FourPhonon 1.3, with our own scripts for the force constants", "known_error": "In our tests near 300 K, some in PBEsol, crystals that were too anharmonic for this method or had imaginary modes came out at 0.3 to 4 times the measured value."}, "notes": ["The crystal is taken as perfectly ordered, and any mixing of its elements on one kind of site, as in a solid solution, would usually lower the conductivity, and greatly if their masses differ widely.", "The forces are those of the antiferromagnetic state that was calculated, at 0 K. Heat that the spins carry is left out, and so is their scattering of phonons. That scattering would lower the lattice's part, above all where the spins are disordered. In our test at 300 K, MnF₂, MnO and MnTe, and NiO and Fe₂O₃ with a U, came out at 0.7 to 1.4 times their measured conductivities, but Cr₂O₃ at 3.4 times.", "An element's sites are numbered in the order in which the structure lists them.", "Wavevectors q are in the reciprocal axes of the conventional cell.", "The remaining notes are on the crystal's structure and ground state.", "Without a U, the gap in r²SCAN+rVV10 of a compound with moments on an open d shell can be several times too narrow.", "r²SCAN+rVV10 can choose the wrong magnetic order, or give one to a crystal that really has none."], "caution": "Some of these results are doubtful; see the notes after them.", "values": {"conductivity_W_per_m_K": null}, "structure": {"cell": {"a": 5.465, "b": 6.329, "c": 5.662, "beta": 91.62}, "sites": [["Cu", "2a", 0, 0, 0], ["Zn", "2e", 0.4902, 0.25, 0.0259], ["O", "2e", 0.1372, 0.25, 0.8464], ["O", "4f", 0.3213, 0.5169, 0.1554], ["H", "2e", 0.0978, 0.25, 0.6783], ["H", "4f", 0.3095, 0.5477, 0.3228], ["Cl", "2e", 0.7996, 0.25, 0.3582]], "relaxed_in": "r²SCAN+rVV10", "starting_structure": "a calculated one from the Materials Project"}, "ground_state": {"method": "r²SCAN+rVV10", "program": "dft", "energy_above_hull_meV_per_atom": 1, "magnetic_order": "antiferromagnetic"}, "notes_on_the_results": {"notes": ["The conductivity isn't settled, since the calculation gives its phonons a mean width of 24.3% of their frequencies, counting none as over 100%, which is too wide for the method, whose limit is 8%. That width may be the method's error, since the crystal has stiff bonds, with phonons up to 3693 cm⁻¹, and where such bonds swing, as in a molecular ion, this method can overstate four-phonon scattering. Without four-phonon scattering, whose calculated rates are unsure once they are so high, the mean width would be 5.3%. The fitted force constants give no imaginary phonon.", "Much of the heat would pass by tunnelling between modes, which this method overestimates in a crystal of weakly bound layers, chains or molecules. The solution itself came to 2.51 W/(m K), as a mean over directions. That and the figures below may be far off, and count as no values. In our tests, crystals that were too anharmonic mostly came out at 0.4 to 0.9 times their measured conductivities, but CuI at 4 times. The force constants were fitted to the forces in 40 randomly displaced supercells, with Born charges found by perturbation theory with PBEsol+U, on the crystal as relaxed in that, with a U of 7 eV on Cu.", "By direction, the solution came to 2.15 W/(m K) along a, 2.50 along b and 2.87 along c. The lowest isn't settled, since much of it is tunnelling between modes, which this method overestimates across weakly bound layers or chains.", "The heat capacity is 3.07 MJ/(m³ K). In displacements as large as classical thermal motion's, the cubic forces are 27% of the harmonic ones. The strongest bonds set that figure, which says little of a loosely held atom. Over all the modes, most of which carry little heat, the phonons' widths are on average 24.3% of their frequencies, and would be 5.3% without four-phonon scattering. Four-phonon collisions make 27% of the scattering of those that carry the heat.", "Half of the heat is carried by phonons below 48 cm⁻¹, and nine tenths below 160, in a spectrum that reaches 3693 and whose widest gap runs from 903 to 3610. Half is carried by free paths of over 13 nm, in modes that hold 0.55% of the heat capacity. Half is carried by phonons that are faster than 2.6 km/s, and half by those that live longer than 4.8 ps. These medians follow whichever modes still carry the heat, so more scattering can raise them.", "By frequency, in steps of 25 cm⁻¹ from zero, the shares of the heat are 11, 42, 20, 8, 3, 5, 5, 1 and 2%, with 5% above 225. By branch, counted from the lowest at each wavevector, the first 6 carry 18, 29, 29, 4, 0 and 1%, and the other 48 together 19%.", "These are the 8 modes with the largest shares of the heat on this mesh of 441 wavevectors, each with its number of equivalent wavevectors, its frequency, speed and lifetime, and their joint share: branch 3 at q = (1/9, 0, 0), ×2, 36 cm⁻¹, 5.2 km/s, 14 ps, 4.0%; branch 3 at q = (0, 1/7, 0), ×2, 40 cm⁻¹, 5.2 km/s, 11 ps, 3.9%; branch 3 at q = (1/9, 1/7, 0), ×4, 54 cm⁻¹, 5.2 km/s, 6.4 ps, 3.5%; branch 3 at q = (0, 1/7, 1/7), ×4, 48 cm⁻¹, 4.4 km/s, 6.6 ps, 2.9%; branch 2 at q = (1/9, 0, 0), ×2, 21 cm⁻¹, 3.0 km/s, 27 ps, 2.5%; branch 2 at q = (0, 1/7, 0), ×2, 23 cm⁻¹, 3.0 km/s, 19 ps, 2.1%; branch 2 at q = (1/9, 1/7, 0), ×4, 30 cm⁻¹, 2.9 km/s, 12 ps, 2.0%; branch 3 at q = (1/9, 1/7, 1/7), ×4, 60 cm⁻¹, 4.7 km/s, 4.8 ps, 2.0%. The modes nearest Γ also stand for the longer waves that the mesh misses, so their shares, and those of the lowest frequencies, depend on the mesh. The four-phonon rates are sampled at random, so the lifetime and share of a mode that is scattered mostly that way can be far off.", "It would be 26% higher without four-phonon scattering, the same with one isotope of each element, and the same by relaxation times, which treat every collision as resisting the flow. Tunnelling between modes gives 43% of it, or 1.1 W/(m K), which is left out of the shares of the heat above. Our own correction for the longest sound waves, which phono3py's mesh samples poorly, gives 9% of the conductivity. In grains of 100 nm, whose walls scatter every phonon, it is 2.24 W/(m K), or 89% as much. That includes 1.1 W/(m K) of tunnelling, which was calculated again with the walls' scattering added to the modes' widths. Of the heat in those grains, tunnelling aside, half is carried below 54 cm⁻¹ and nine tenths below 172, and the lowest three branches carry 71%. Tunnelling isn't calculated again for the mean values without four-phonon scattering and with one isotope of each element, but is held at 1.1 W/(m K).", "By the fitted force constants, the lowest optical mode at Γ is 92 cm⁻¹, moving the atoms mostly along c, with 91% of its kinetic energy on Zn; and the lowest mode of the waves that double the cell, at q = (0, 0, 1/2), is 36 cm⁻¹, moving the atoms mostly along a, with 35% of its kinetic energy on Zn, 32% on Cu, 21% on O (13% on O2) and 11% on Cl. Under 40 cm⁻¹ the fit can be off by tens of cm⁻¹, and can hide a weak instability. A mode can be low because its atoms are heavy, so these shares needn't show which atom is held most loosely.", "At 600 K its phonons are strongly damped. Heat then also shifts their frequencies, which is left out, and can change the value by a third or more. The widths and the four-phonon share may be too high, and the conductivity too low, since the crystal has stiff bonds, with phonons up to 3693 cm⁻¹, and where such bonds swing, as in a molecular ion, this method can overstate four-phonon scattering. Hydrogen's zero-point motion is large, and its effect on the force constants is left out. In our test, r²SCAN gave LiH 1.5 times its measured conductivity, and NaH 3 times a pressed pellet's.", "A separate calculation of its harmonic spectrum, by frozen waves, found no imaginary mode at its own wavevectors."]}, "run_times": {"this_property": ["Drawing of randomly displaced supercells: 3 s on 4 vCPUs (AMD EPYC).", "r²SCAN+rVV10 single point, 44 runs (spin-polarised): from 18 s (144 atoms, 4 k-points) to 2.4 min (180 atoms, 12 k-points) on 16 vCPUs, summing to 34 min.", "PBEsol+U single point, 2 runs (36 atoms, 24 k-points, spin-polarised): 21 to 23 s each on 4 vCPUs (AMD EPYC).", "PBEsol+U search for the lowest filling of the orbitals (36 atoms, 8 k-points, spin-polarised, light settings): 25 s on 4 vCPUs (AMD EPYC).", "PBEsol+U relaxation, 2 runs (36 atoms, spin-polarised): 19 s (24 k-points, 9 steps) and 24 s (96 k-points, 2 steps) on 16 vCPUs (AMD EPYC).", "PBEsol+U single point with band energies, 2 runs (36 atoms, 96 k-points, spin-polarised): 25 s (bands at 31 k-points) and 35 s (bands at 81 k-points) on 16 vCPUs (AMD EPYC).", "PBEsol+U DFPT permittivity and Born charges with their ground state (36 atoms, 48 k-points, further k-points of its own for the field's response, spin-polarised): 84 s on 16 vCPUs (AMD EPYC).", "phono3py and FourPhonon, phonon Boltzmann transport with three-phonon scattering and randomly sampled four-phonon processes, after a fit of force constants to given forces (18 atoms, 441 three-phonon q-points): 6.7 min on 16 vCPUs (AMD EPYC).", "Together these used 12 vCPU-hours."]}}